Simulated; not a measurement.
{"formula": "FeGaO3", "space_group": "Pna2_1", "property": "electronic permittivity and Born charges", "method": {"name": "HSE06 perturbation theory, with the ions held, on the structure from r²SCAN+U (U = 2.5 eV on Fe), in its magnetic order", "program": "dft", "known_error": "In our tests of HSE06 on 15 magnetic insulators, beside four in which it gave no value or didn't finish, the electronic permittivity was typically 6% from the measured one, and no crystal's mean error was much over 10%, except in two compounds of Eu, whose values were 20 and 51% too high."}, "notes": ["The indices and the reflectance, at normal incidence, hold well below the gap and above the vibrations, and the polarisability is by Clausius and Mossotti's relation. A single permittivity is a mean over directions, and the single index and the reflectance follow from the mean electronic permittivity. The principal indices are listed lowest first, and the birefringence is their spread.", "Tensors have x along a and y in the plane of a and b, and a Born tensor is that of the atom at its site's listed position, with a row for each direction of the field. An element's sites are numbered in the structure's order.", "The structure's stability wasn't tested in HSE06.", "The remaining notes are on the crystal's structure and ground state.", "In our tests on oxides, the gap in r²SCAN with a U missed measured ones by 0.5 eV on average, and was about as often too wide as too narrow.", "r²SCAN+U can choose the wrong magnetic order, or give one to a crystal that really has none."], "values": {"electronic_permittivity": 4.61, "refractive_index": 2.15, "principal_refractive_indices": [2.121, 2.129, 2.191], "birefringence": 0.07, "reflectance_below_the_gap": 0.133, "electronic_polarisability_Å3_per_formula_unit": 6.82, "electronic_permittivity_tensor": [[4.8, 0, 0], [0, 4.53, 0], [0, 0, 4.5]], "born_charges_e": [{"site": "Fe1", "mean": 3.68, "tensor": [[3.91, 0.08, 0.11], [-0.03, 3.57, 0.31], [0.13, 0.22, 3.56]]}, {"site": "Fe2", "mean": 3.73, "tensor": [[4.01, 0.14, -0.14], [-0.08, 3.53, 0.1], [-0.1, -0.15, 3.66]]}, {"site": "Ga1", "mean": 3.0, "tensor": [[2.95, -0.12, -0.03], [-0.08, 2.94, -0.13], [0.07, -0.14, 3.12]]}, {"site": "Ga2", "mean": 3.43, "tensor": [[3.56, 0.14, -0.05], [0.06, 3.61, -0.22], [-0.02, -0.09, 3.12]]}, {"site": "O1", "mean": -2.08, "tensor": [[-2.23, -0.08, -0.38], [-0.06, -2.06, 0.49], [-0.42, 0.64, -1.95]]}, {"site": "O2", "mean": -2.29, "tensor": [[-2.27, 0.08, -0.15], [0.25, -2.33, -0.18], [-0.11, -0.08, -2.28]]}, {"site": "O3", "mean": -2.53, "tensor": [[-2.64, -0.23, 0.37], [-0.17, -2.32, -0.4], [0.33, -0.38, -2.62]]}, {"site": "O4", "mean": -2.32, "tensor": [[-2.03, -0.1, -0.05], [-0.04, -2.29, -0.01], [-0.07, -0.09, -2.64]]}, {"site": "O5", "mean": -2.32, "tensor": [[-2.7, -0.07, 0.67], [-0.05, -2.3, -0.83], [0.59, -0.75, -1.95]]}, {"site": "O6", "mean": -2.31, "tensor": [[-2.56, 0.16, -0.73], [0.03, -2.35, 0.79], [-0.52, 0.7, -2.02]]}]}, "structure": {"cell": {"a": 5.088, "b": 8.731, "c": 9.418}, "sites": [["Fe", "4a", 0.1717, 0.0318, 0], ["Fe", "4a", 0.1859, 0.3476, 0.2134], ["Ga", "4a", 0.1733, 0.3472, 0.7957], ["Ga", "4a", 0.1835, 0.6612, 0.9887], ["O", "4a", 0.0124, 0.1693, 0.8563], ["O", "4a", 0.0143, 0.4885, 0.3647], ["O", "4a", 0.0184, 0.8219, 0.872], ["O", "4a", 0.1544, 0.3376, 0.5986], ["O", "4a", 0.159, 0.6685, 0.6239], ["O", "4a", 0.1591, 0.0004, 0.5948]], "relaxed_in": "r²SCAN+U (U = 2.5 eV on Fe)", "starting_structure": "a calculated one from the Materials Project"}, "ground_state": {"method": "r²SCAN+U", "program": "dft", "energy_above_hull_meV_per_atom": 10, "magnetic_order": "ferrimagnetic"}, "notes_on_the_results": {"notes": ["The remaining notes are on the crystal's structure and ground state.", "Its opposed Fe moments are equal, as in an antiferromagnet, and it counts as ferrimagnetic only because no symmetry relates their sites."]}, "run_times": {"this_property": ["HSE06 single point (40 atoms, 12 k-points, spin-polarised): 97 s on 16 vCPUs (Intel Xeon).", "HSE06 DFPT permittivity and Born charges with their ground state (40 atoms, 12 k-points, further k-points of its own for the field's response, spin-polarised): 17 min on 32 vCPUs (Intel Xeon).", "Together these used 9.6 vCPU-hours."]}}